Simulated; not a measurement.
{"formula": "YGa3(BO3)4", "space_group": "R32", "property": "surface energy and band edges", "of": {"face": "(0 1 -1 2)", "terminations": ["O, with YBO (out of YGaB2O2) at 0.61 Å and O at 1.23 Å beneath it as cut", "O, with GaBO (out of YGaB2O2) at 0.49 Å, O at 0.99 Å and O at 1.64 Å beneath it as cut"]}, "method": {"name": "r²SCAN on a slab, with HSE06 for the band edges that are marked so", "program": "dft", "known_error": "In our tests on ten faces, ionisation energies were on average 0.4 eV off in HSE06 and 0.8 in r²SCAN, and up to 1.1 and 1.7 too low (MgO), and seven faces' affinities 0.3 and 0.4 eV off on average, and up to 0.9 and 1.2; the surface energy is untested."}, "notes": ["The band edges are the crystal's own, and leave out the face's states in the gap, which either side may hold.", "The cut isn't flat, but goes round some atoms.", "The cut breaks 10.6 Ga–O (1.93 to 2.00 Å) and 3.5 Y–O (2.33 Å) bonds per nm², for the two new faces together.", "The slab's two sides differ, so its energy and stress are their means, and any pair of numbers is in the order of the terminations.", "The slab is bare and stoichiometric. A learned potential (PET-OMat) chose its cut and starting positions, from which r²SCAN relaxed it, with its middle held. A reconstruction may have been missed.", "The remaining notes are on the crystal's structure and ground state.", "The gap in r²SCAN is typically 20 to 30% too narrow, by our tests."], "structure": {"cell": {"a": 9.45, "c": 7.433}, "sites": [["Y", "3a", 0, 0, 0], ["Ga", "9d", 0.5511, 0, 0], ["B", "3b", 0, 0, 0.5], ["B", "9e", 0.4465, 0, 0.5], ["O", "9e", 0.5919, 0, 0.5], ["O", "9e", 0.8543, 0, 0.5], ["O", "18f", 0.0272, 0.2123, 0.1832]], "relaxed_in": "r²SCAN", "starting_structure": "a calculated one from the Materials Project", "slab": {"atoms": 120, "thickness_A": 20.3, "surface_cell": {"a": 5.99, "b": 9.45, "gamma": 90.0}}}, "values": {"mean_surface_energy_J_per_m2": 1.12, "ionisation_energy_eV": [7.4, 7.7], "electron_affinity_eV": [1.85, 2.15], "ionisation_energy_hse06_eV": [8.29, 8.55], "electron_affinity_hse06_eV": [1.52, 1.78], "filled_surface_states_above_valence_top_eV": 0.71, "empty_surface_states_below_conduction_bottom_eV": 1.46, "mean_tensile_surface_stress_averaged_over_directions_N_per_m": 1.1, "outer_atoms_move_out_from_slab_middle_A": [{"O": -0.03}, {"O": -0.01}]}, "ground_state": {"method": "r²SCAN", "program": "dft", "energy_above_hull_meV_per_atom": 5, "magnetic_order": "none"}, "run_times": {"this_property": ["The learned potential PET-OMat, first guess at the structure, which DFT may not use (20 atoms): 12 s on 4 vCPUs (AMD EPYC).", "The learned potential PET-OMat, screening and relaxations of candidate slabs, 4 runs: from 2.3 min (at most 128 atoms, 1 face) to 16 min (at most 128 atoms, 12 faces) on 16 vCPUs, summing to 31 min.", "r²SCAN single point, 15 runs (cell with vacuum): from 12 s (40 atoms, 9 k-points) to 1.8 min (160 atoms, 8 k-points) on 16 vCPUs, summing to 12 min.", "r²SCAN single point, 3 runs (20 atoms): from 16 s (80 k-points) to 24 s (96 k-points) on 4 vCPUs, summing to 56 s.", "r²SCAN single point (40 atoms, 16 k-points, cell with vacuum): 13 s on 16 vCPUs (AMD EPYC).", "r²SCAN relaxation in a fixed cell (40 atoms, 9 k-points, cell with vacuum, 5 steps): 24 s on 16 vCPUs (AMD EPYC).", "r²SCAN relaxation in a fixed cell, 7 runs (cell with vacuum): from 30 s (80 atoms, 6 k-points, 6 steps) to 2.1 min (160 atoms, 6 k-points, 7 steps) on 16 vCPUs (AMD EPYC), summing to 9.0 min.", "r²SCAN single point with band energies, 4 runs (cell with vacuum): from 60 s (60 atoms, 16 k-points, bands at 38 k-points) to 5.9 min (160 atoms, 8 k-points, bands at 22 k-points) on 16 vCPUs, summing to 14 min.", "r²SCAN single point with band energies, 2 runs (20 atoms, bands at 1 k-point): 10 s (28 k-points) and 12 s (54 k-points) on 4 vCPUs (AMD EPYC).", "HSE06 single point with band energies (20 atoms, 28 k-points, bands at 3 k-points): 30 s on 16 vCPUs (AMD EPYC).", "HSE06 single point, 4 runs (cell with vacuum): from 41 s (40 atoms, 9 k-points) to 2.3 min (80 atoms, 6 k-points) on 16 vCPUs (AMD EPYC), summing to 7.0 min.", "Together these used 20 vCPU-hours.", "These runs were for 4 cuts of its faces together."]}}